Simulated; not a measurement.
{"formula": "C20H26FNO2", "space_group": "P1", "property": "refractive index and optical absorption", "method": {"name": "r²SCAN+rVV10 by independent particles, moved to HSE06's gap, without excitons, local fields, phonons or spin–orbit coupling", "program": "dft", "known_error": "In our tests on three crystals of molecules or rare-gas atoms the refractive index was 6 to 9% too high, partly because their relaxed cells are denser than the measured ones."}, "notes": ["Local fields, which are strong in a molecule or a molecular ion, would lower the index most along its bonds, and can halve the birefringence, though they hardly changed a carbonate's.", "The onsets rest on HSE06's gap, which is too narrow in such crystals, and leave out excitons, which lower a real edge and so take back much of that error, or reverse it. In our two tests, that gap lay 0.3 and 0.4 eV above the measured edge of absorption.", "Coordinates of k are in the reciprocal axes of the conventional cell.", "The remaining notes are on the crystal's structure and ground state.", "In a crystal of molecules, the gap in r²SCAN+rVV10 was typically 35 to 45% narrower than by G₀W₀ in our tests."], "values": {"refractive_index_at_long_wavelengths": 1.65, "electronic_permittivity": 2.71, "refractive_index_at_589_nm": 1.67, "refractive_index_at_589_nm_by_polarisation": {"nearly perpendicular to the ac plane": 1.58, "at 37° from a": 1.7, "at 22° from c": 1.73}, "birefringence_at_long_wavelengths": 0.133, "birefringence_at_589_nm": 0.147, "abbe_number": 38, "onset_of_direct_absorption_at_1_per_μm_eV": 5.27, "onset_above_band_gap_eV": 0.01, "onset_of_direct_absorption_at_10_per_μm_eV": 5.27, "direct_absorption_at_589_nm_per_μm": 0, "efficiency_of_an_ideal_solar_cell_0.5_μm_thick_by_direct_absorption_percent": 0.0}, "structure": {"cell": {"a": 6.221, "b": 8.515, "c": 9.247, "alpha": 111.9, "beta": 103.56, "gamma": 96.55}, "sites": [["C", "1a", 0, 0, 0], ["C", "1a", 0.0094, 0.4787, 0.9055], ["C", "1a", 0.0003, 0.044, 0.2839], ["C", "1a", 0.0508, 0.2928, 0.8679], ["C", "1a", 0.2824, 0.807, 0.5277], ["C", "1a", 0.4408, 0.41, 0.2796], ["C", "1a", 0.4894, 0.4005, 0.555], ["C", "1a", 0.5105, 0.9368, 0.6158], ["C", "1a", 0.5091, 0.9635, 0.899], ["C", "1a", 0.5851, 0.4331, 0.4439], ["C", "1a", 0.6226, 0.4208, 0.707], ["C", "1a", 0.6513, 0.92, 0.4982], ["C", "1a", 0.6345, 0.9144, 0.7697], ["C", "1a", 0.6323, 0.9523, 0.0569], ["C", "1a", 0.8207, 0.4903, 0.4906], ["C", "1a", 0.857, 0.4745, 0.7494], ["C", "1a", 0.8814, 0.0122, 0.8428], ["C", "1a", 0.8763, 0.059, 0.1286], ["C", "1a", 0.9123, 0.5345, 0.0415], ["C", "1a", 0.9563, 0.5104, 0.6416], ["H", "1a", 0.0093, 0.8639, 0.9699], ["H", "1a", -0.0309, 0.9086, 0.267], ["H", "1a", 0.1386, 0.5546, 0.6763], ["H", "1a", 0.1836, 0.0915, 0.3174], ["H", "1a", 0.1749, 0.0751, 0.047], ["H", "1a", 0.2001, 0.815, 0.4137], ["H", "1a", 0.1654, 0.8293, 0.6009], ["H", "1a", 0.2612, 0.3678, 0.2637], ["H", "1a", 0.3053, 0.6742, 0.498], ["H", "1a", 0.307, 0.3578, 0.5224], ["H", "1a", 0.3395, 0.879, 0.8483], ["H", "1a", 0.4875, 0.3141, 0.1816], ["H", "1a", 0.4774, 0.0677, 0.6563], ["H", "1a", 0.4659, 0.5306, 0.2631], ["H", "1a", 0.485, 0.0955, 0.9245], ["H", "1a", 0.5425, 0.3934, 0.7899], ["H", "1a", 0.5516, 0.924, 0.3859], ["H", "1a", 0.5395, 0.9958, 0.1466], ["H", "1a", 0.6421, 0.7768, 0.7326], ["H", "1a", 0.707, 0.7973, 0.464], ["H", "1a", 0.6354, 0.8167, 0.0342], ["H", "1a", 0.8026, 0.025, 0.5498], ["H", "1a", 0.8978, 0.5202, 0.4074], ["H", "1a", 0.8717, 0.1958, 0.1571], ["H", "1a", 0.9424, 0.1177, 0.3866], ["H", "1a", 0.9758, 0.9721, 0.7547], ["O", "1a", 0.2112, 0.2499, 0.8251], ["O", "1a", 0.8814, 0.1974, 0.8816], ["N", "1a", 0.8381, 0.5785, 0.1496], ["F", "1a", 0.218, 0.5895, 0.9534]], "relaxed_in": "r²SCAN+rVV10", "starting_structure": "a measured one from the Crystallography Open Database"}, "ground_state": {"method": "r²SCAN+rVV10", "program": "dft", "energy_above_hull_meV_per_atom": 165, "magnetic_order": "none"}, "notes_on_the_results": {"notes": ["Every transition is moved up by 0.87 eV, which makes the least direct gap 5.27 eV, as in HSE06. That is also its band gap, to within 0.02 eV.", "The transition across r²SCAN+rVV10's least direct gap, at the zone-boundary point k = (0.5, −0.5, 0), is allowed: its Kane energy 2|p|²/m is 1.15 eV, as a mean over polarisations.", "Some polarisation reaches 1 per μm at 5.27 eV, and at 5.99 eV all of them do, a spread of 0.72 eV. The first polarisation lies at 42° from c and the last at 38° from b, 70° apart. In between, the strongest absorption falls back to 0.01 per μm, at 5.49 eV.", "Up to 12 eV, the mean ε₂, smoothed by 0.1 eV, has 5 peaks, of which the lowest in energy and the most prominent are 2.0 at 5.3 eV, 1.6 at 5.8 eV, 2.7 at 6.1 eV and 1.7 at 9.1 eV.", "The remaining notes are on the crystal's structure and ground state.", "Its volume ends 8% smaller than in the measured structure from which it began. The calculation leaves out thermal and zero-point expansion."]}, "run_times": {"this_property": ["HSE06 single point with band energies (50 atoms, 12 k-points, bands at 6 k-points): 30 s on 16 vCPUs (AMD EPYC).", "r²SCAN+rVV10 single point with independent-particle optics (50 atoms, 45 k-points, 177 bands, k·p interpolation between the k-points): 44 s on 16 vCPUs (AMD EPYC).", "r²SCAN+rVV10 single point with independent-particle optics (50 atoms, 45 k-points, 1 k-point for the optics, 73 empty bands): 39 s on 16 vCPUs (AMD EPYC).", "Together these used 30 vCPU-minutes."]}}